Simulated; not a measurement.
{"formula": "KBiMgF6", "space_group": "P-31c", "property": "refractive index and optical absorption", "method": {"name": "r²SCAN with spin–orbit coupling, by independent particles, with the shift that would give HSE06's gap without the coupling, and without excitons, local fields or phonons", "program": "dft", "known_error": "In our tests it missed 15 measured gaps of compounds of Tl, Pb or Bi by 0.4 eV on average, mostly too low, and eight refractive indices were 4% too high."}, "notes": ["Each transition is smeared by 0.1 eV, which limits how well an onset is placed.", "The remaining notes are on the crystal's structure and ground state.", "Without spin–orbit coupling, the gap in r²SCAN of a compound of Pb, Bi or Po can be far wider than the real one, as it is in PbTe and Bi₂Te₃.", "With spin–orbit coupling a gap in r²SCAN is usually too narrow, so it needn't be nearer the real one than the gap without."], "structure": {"cell": {"a": 5.787, "c": 10.696}, "sites": [["K", "2b", 0, 0, 0], ["Bi", "2c", "1/3", "2/3", 0.25], ["Mg", "2d", "2/3", "1/3", 0.25], ["F", "12i", 0.0348, 0.3903, 0.6466]], "relaxed_in": "r²SCAN", "starting_structure": "a calculated one from the Alexandria database"}, "values": {"refractive_index_at_long_wavelengths": 1.52, "electronic_permittivity": 2.32, "refractive_index_at_589_nm": 1.55, "refractive_index_at_589_nm_by_polarisation": {"across c": 1.56, "along c": 1.51}, "birefringence_at_long_wavelengths": 0.047, "birefringence_at_589_nm": 0.048, "abbe_number": 35, "onset_of_direct_absorption_at_1_per_μm_eV": 5.54, "onset_above_band_gap_eV": 0.17, "onset_of_direct_absorption_at_10_per_μm_eV": 5.54, "direct_absorption_at_589_nm_per_μm": 0, "efficiency_of_an_ideal_solar_cell_0.5_μm_thick_by_direct_absorption_percent": 0.0}, "ground_state": {"method": "r²SCAN", "program": "dft", "energy_above_hull_meV_per_atom": 101, "magnetic_order": "none"}, "notes_on_the_results": {"notes": ["Every transition is moved up by 0.96 eV, which without the coupling would make the least direct gap 6.22 eV, as in HSE06. The coupling narrows r²SCAN's least direct gap by 0.68 eV, to 4.58 eV, which the shift makes 5.54 eV. It narrows r²SCAN's band gap by 0.59 eV, and the same change turns the 5.96 eV in HSE06 into 5.37 eV.", "All polarisations reach 1 per μm together, at 5.54 eV.", "Up to 13 eV, the mean ε₂, smoothed by 0.1 eV, has 6 peaks, of which the lowest in energy and the most prominent are 3.7 at 5.7 eV, 4.4 at 7.5 eV, 2.8 at 8.1 eV and 1.7 at 10.0 eV.", "Without the coupling, by the same functional and shift, absorption would reach 1 per μm at 6.22 eV, which is 0.26 eV above its band gap of 5.96 eV; the spread between polarisations would be 0.16 eV; the index at 589 nm would be 1.52; the Abbe number would be 44.4; a film's efficiency would be 0.0%."]}, "run_times": {"this_property": ["r²SCAN single point (18 atoms, 48 k-points): 9 s on 4 vCPUs (Intel Xeon).", "HSE06 single point with band energies (18 atoms, 32 k-points, bands at 1 k-point): 36 s on 16 vCPUs (Intel Xeon).", "r²SCAN+SOC single point with band energies (18 atoms, 48 k-points, with a search for the band edges over many further k-points): 11 s on 16 vCPUs (Intel Xeon).", "r²SCAN+SOC single point with independent-particle optics (18 atoms, 48 k-points, 3,072-point k-mesh for the optics, 278 bands): 12 min on 16 vCPUs (Intel Xeon).", "r²SCAN single point with independent-particle optics (18 atoms, 48 k-points, 3,072-point k-mesh for the optics, 139 bands): 1.8 min on 16 vCPUs (Intel Xeon).", "r²SCAN single point with independent-particle optics (18 atoms, 75 k-points, 139 bands, k·p interpolation between the k-points): 56 s on 4 vCPUs (Intel Xeon).", "Together these used 4.0 vCPU-hours."]}}